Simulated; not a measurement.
{"material": "TiCu on SiGe(110)", "family": "metallic compounds on silicon and germanium", "design": {"semiconductor": "SiGe", "face": "(110)", "contact": "TiCu"}, "name": "TiCu on SiGe(110)", "semiconductor": "SiGe", "semiconductor_face": "(110)", "contact": "TiCu", "contact_structure": "relaxed from COD 1524654", "contact_space_group": "P4/nmm", "spin": "none, so any magnetic order is left out", "terminating_element": null, "segregated_element": null, "method": "Periodic cells of alternating semiconductor and contact, each with two interfaces and its own orientation of the contact, which takes the strain. The learned potential PET-MAD chose each cell's endings and arrangement. Our DFT code then relaxed all but the semiconductor's middle in r²SCAN (PAW, 480 eV). A barrier joins r²SCAN's Fermi level to the bulk's HSE06 band edges through the electrostatic potential in that middle, with spin–orbit coupling in the valence edge. It and the interface energy are means of the cell's two interfaces. The interface energy is against the bulk semiconductor and the strained contact, whose strain energy is the learned potential's, at the chemical potentials given, which are in the middle of any range that is left free, and against the pure element for any added atoms. That with no reservoir has each cell at the potentials that favour it least, of those that the two crystals allow. A relaxation has settled once its forces are under 0.12 eV/Å and the next step promises under 0.03 eV, or once they are under 0.35 eV/Å and two steps have gained under 0.03 eV.", "check_against_measurements": {"summary": "This method failed its comparison with measurements on such contacts. Against published barriers of 12 compound contacts on Si and Ge, half of them sputtered nitrides and most with one reading, it was 0.30 eV off (root mean square). The difference between two contacts was 0.36 eV off, which is worse than the 0.26 eV of predicting none, and had the right sign in only 7 of 18 pairs that differ by 0.2 eV or more. Three of the nitrides, including the worst miss, had an amorphous layer at the interface, which the calculation lacks, but it fails without them too. SiGe and interface energies are unchecked. So these values are this method's, and aren't known to be a real contact's.", "properties": {}}, "notes": ["every interface is clean and at 0 K; the search lets the outer 3 to 4 Å of each crystal mix, which for a reactive metal can take up most or all of the contact, as that may be only 11 Å thick", "the search is short and can miss the lowest arrangement, and the barriers have no image lowering or band bending", "the k-mesh is shifted to leave out the zone's centre, so states at a band's very edge aren't sampled; a negative barrier means that the Fermi level lies in the band, and its size is rough", "VASP supplied the band edges' small steps from the k-mesh to the true extrema, and the spin–orbit shift", "SiGe is an ordered crystal, which stands for the alloy with equal parts"], "caution": "Some of these results are doubtful; see the notes after them.", "electron_barrier_eV": 0.45, "hole_barrier_eV": 0.59, "hse06_band_gap_eV": 1.03, "interface_energy_J_per_m2": -0.21, "interface_energy_with_no_reservoir_J_per_m2": 0.01, "values_are": "means over the cells", "cells_without_a_result": 0, "barrier_standard_error_eV": 0.07, "barrier_standard_error_is": "from the 0.14 eV by which such a contact's cells usually scatter", "chemical_potentials_against_the_elements_eV": {"Si": 0.01, "Ge": 0.01, "Ti": -0.15, "Cu": -0.15}, "cells": [{"contact_face": "(001)", "contact_strains_percent": [3.2, -2.7], "area_angstrom2": 87.0, "formula": "Cu36Ge51Si50Ti53", "electron_barrier_eV": 0.48, "hole_barrier_eV": 0.56, "interface_energy_J_per_m2": -0.36, "depth_of_the_deepest_atom_whose_bonding_differs_from_the_bulks_angstrom": 3.9, "k_mesh": [4, 2, 1], "largest_force_eV_per_angstrom": 0.068, "relaxation_settled": true, "thickest_mixed_layer_angstrom": 3.3, "contact_atoms": 89, "contact_atoms_over_3.6_angstrom_from_the_semiconductors": 48, "structure_from_the_learned_potential": {"lattice_angstrom": [[3.921, 5.545, 0.0], [-11.762, 5.545, 0.0], [1.322, -2.106, 38.645]], "species": ["Cu", "Cu", "Cu", "Cu", "Cu", "Cu", "Cu", "Cu", "Cu", "Ti", "Ti", "Ti", "Ti", "Ti", "Ti", "Ti", "Ti", "Ti", "Si", "Si", "Ge", "Ti", "Ti", "Ti", "Ti", "Ti", "Ti", "Ge", "Ti", "Si", "Ge", "Ti", "Ge", "Si", "Ge", "Si", "Ge", "Si", "Si", "Ge", "Ge", "Si", "Ge", "Ge", "Ge", "Si", "Ge", "Si", "Si", "Si", "Si", "Si", "Si", "Ge", "Ge", "Ge", "Ge", "Si", "Si", "Si", "Si", "Ge", "Ge", "Ge", "Ge", "Si", "Si", "Si", "Si", "Ge", "Ge", "Ge", "Ge", "Si", "Si", "Si", "Si", "Ge", "Ge", "Ge", "Ge", "Si", "Si", "Si", "Si", "Ge", "Ge", "Ge", "Ge", "Si", "Si", "Si", "Si", "Ge", "Ge", "Ge", "Ge", "Si", "Si", "Si", "Si", "Ge", "Ge", "Ge", "Ge", "Si", "Si", "Ge", "Ge", "Ge", "Si", "Si", "Ge", "Ge", "Ge", "Ti", "Ge", "Si", "Si", "Si", "Si", "Ge", "Ti", "Ti", "Ti", "Si", "Ge", "Ti", "Ti", "Ti", "Ti", "Ti", "Si", "Ge", "Ge", "Si", "Ti", "Ti", "Ti", "Ti", "Ti", "Ti", "Ti", "Ti", "Ti", "Cu", "Cu", "Cu", "Cu", "Cu", "Cu", "Cu", "Cu", "Cu", "Cu", "Cu", "Cu", "Cu", "Cu", "Cu", "Cu", "Cu", "Cu", "Ti", "Ti", "Ti", "Ti", "Ti", "Ti", "Ti", "Ti", "Ti", "Ti", "Ti", "Ti", "Ti", "Ti", "Ti", "Ti", "Ti", "Ti", "Cu", "Cu", "Cu", "Cu", "Cu", "Cu", "Cu", "Cu", "Cu"], "cartesian_positions_angstrom": [[-8.023, 6.433, -15.945], [-5.181, 6.085, -15.857], [1.055, 4.621, -15.87], [-2.241, 5.719, -15.849], [-7.932, 9.923, -15.816], [0.307, 2.005, -15.803], [-4.716, 9.469, -15.868], [-5.443, 2.808, -15.789], [-2.606, 2.457, -15.712], [-6.502, 8.052, -14.852], [-0.217, 6.332, -14.44], [-10.031, 5.703, -14.478], [2.625, 6.133, -14.332], [-3.574, 7.442, -14.397], [-3.794, 4.414, -14.372], [2.099, 3.061, -14.23], [-0.884, 3.668, -14.149], [-6.717, 4.81, -14.079], [-5.378, 2.601, -13.325], [-4.992, 9.231, -13.316], [-7.93, 7.002, -13.185], [-7.567, 9.711, -12.72], [-2.805, 2.435, -12.564], [-5.416, 6.758, -12.433], [-2.344, 5.822, -12.283], [0.083, 1.592, -12.188], [1.346, 5.037, -12.142], [-4.634, 4.353, -11.824], [-9.283, 5.606, -11.648], [-9.398, 8.318, -11.563], [-0.901, 3.857, -11.477], [-7.099, 3.362, -11.523], [-5.821, 8.796, -10.955], [-7.909, 10.792, -10.274], [-1.884, 1.476, -10.153], [-0.092, 5.57, -9.926], [-1.949, 7.139, -9.894], [-3.84, 5.618, -9.851], [-7.647, 5.378, -9.745], [-9.78, 6.876, -9.583], [-5.829, 6.86, -9.457], [-1.959, 2.674, -8.0], [-7.847, 9.774, -7.978], [-3.884, 4.112, -7.93], [-0.061, 4.169, -7.919], [-5.859, 2.749, -7.81], [-7.792, 4.149, -7.725], [1.948, 2.849, -7.792], [-5.879, 8.41, -7.704], [-7.833, 5.577, -5.834], [-3.899, 5.504, -5.929], [-0.014, 0.007, -5.938], [-0.004, 5.51, -5.908], [-5.861, 6.92, -5.834], [-1.942, 6.9, -5.865], [-9.807, 6.944, -5.87], [-1.974, 1.388, -5.932], [-5.881, 8.317, -3.921], [-5.881, 2.772, -3.921], [1.96, 2.772, -3.921], [-1.96, 2.772, -3.921], [-7.841, 4.158, -3.921], [-3.921, 4.158, -3.921], [-7.841, 9.703, -3.921], [0.0, 4.158, -3.921], [-7.841, 5.545, -1.96], [-3.921, 5.545, -1.96], [0.0, 0.0, -1.96], [0.0, 5.545, -1.96], [-5.881, 6.931, -1.96], [-1.96, 6.931, -1.96], [-9.802, 6.931, -1.96], [-1.96, 1.386, -1.96], [-5.881, 8.317, 0.0], [-5.881, 2.772, 0.0], [1.96, 2.772, 0.0], [-1.96, 2.772, 0.0], [-7.841, 4.158, 0.0], [-3.921, 4.158, 0.0], [-7.841, 9.703, 0.0], [0.0, 4.158, 0.0], [-7.841, 5.545, 1.96], [-3.921, 5.545, 1.96], [0.0, 0.0, 1.96], [0.0, 5.545, 1.96], [-5.881, 6.931, 1.96], [-1.96, 6.931, 1.96], [-9.802, 6.931, 1.96], [-1.96, 1.386, 1.96], [-5.881, 8.317, 3.921], [-5.881, 2.772, 3.921], [1.96, 2.772, 3.921], [-1.96, 2.772, 3.921], [-7.841, 4.158, 3.921], [-3.921, 4.158, 3.921], [-7.841, 9.703, 3.921], [0.0, 4.158, 3.921], [-7.804, 5.563, 5.883], [-3.946, 5.485, 5.946], [-0.02, 0.04, 5.872], [-0.003, 5.531, 5.899], [-5.852, 6.96, 5.923], [-1.985, 6.834, 5.775], [-9.786, 6.925, 5.871], [-1.985, 1.416, 5.906], [-5.861, 2.672, 7.664], [1.898, 2.834, 7.788], [-7.84, 9.758, 7.832], [-7.724, 4.164, 7.826], [-0.054, 4.234, 7.932], [-1.954, 2.747, 7.916], [-5.855, 8.331, 7.95], [-3.964, 4.104, 7.963], [-2.004, 6.954, 9.63], [-10.171, 6.863, 9.57], [-7.744, 7.872, 9.779], [-1.852, 1.293, 9.878], [-6.891, 5.466, 9.788], [-0.148, 5.478, 10.05], [-7.935, 10.654, 10.147], [-4.581, 4.709, 10.277], [-5.444, 8.438, 10.507], [-6.921, 3.282, 11.164], [-3.797, 2.406, 11.264], [-9.005, 5.388, 11.289], [-9.6, 8.176, 11.582], [-1.376, 3.614, 11.699], [-2.471, 5.866, 11.838], [-0.052, 1.364, 12.076], [-5.565, 6.384, 12.065], [0.988, 4.844, 12.378], [-7.516, 9.43, 12.382], [-7.986, 6.841, 12.962], [-4.934, 8.96, 13.021], [-5.535, 2.647, 13.113], [-2.37, 1.771, 13.259], [-3.551, 4.038, 14.011], [-6.856, 4.723, 14.089], [-9.981, 5.477, 14.198], [-3.592, 7.028, 14.168], [-9.6, 8.385, 14.218], [-0.474, 6.292, 14.308], [-0.76, 3.468, 14.29], [2.9, 5.604, 14.397], [-6.346, 7.584, 14.577], [-5.575, 2.819, 15.62], [-2.409, 1.939, 15.696], [-4.968, 5.545, 15.7], [-4.786, 9.223, 15.712], [-8.23, 6.465, 15.744], [-7.606, 9.384, 15.735], [0.97, 4.626, 15.747], [0.397, 1.721, 15.759], [-2.293, 5.41, 15.769], [-6.336, 7.57, 17.066], [-6.86, 4.648, 16.94], [-3.57, 7.299, 16.876], [-9.475, 8.322, 16.953], [-10.1, 5.411, 16.957], [-0.931, 3.557, 16.94], [2.82, 5.698, 17.011], [-3.687, 3.757, 16.893], [-0.354, 6.447, 16.954], [-7.735, 9.501, 18.444], [-8.198, 6.438, 18.404], [-4.777, 9.03, 18.403], [0.961, 4.587, 18.408], [0.464, 1.618, 18.42], [-2.159, 5.294, 18.394], [-2.478, 2.081, 18.392], [-5.072, 5.798, 18.384], [-5.567, 2.744, 18.319], [-6.477, 7.679, 20.138], [-6.838, 4.548, 20.083], [-3.41, 7.196, 20.085], [-9.481, 8.238, 20.138], [-9.997, 5.32, 20.156], [-0.844, 3.468, 20.128], [2.698, 5.856, 20.15], [-3.82, 3.959, 20.086], [-0.314, 6.396, 20.107], [-7.838, 9.607, 21.575], [-8.058, 6.208, 21.652], [-4.855, 9.08, 21.544], [1.088, 4.46, 21.564], [0.335, 1.738, 21.659], [-2.235, 5.415, 21.555], [-2.534, 2.142, 21.573], [-5.08, 5.867, 21.374], [-5.364, 2.544, 21.587]]}, "structure_relaxed_in_r2scan": {"lattice_angstrom": [[3.921, 5.545, 0.0], [-11.762, 5.545, 0.0], [1.304, -2.066, 38.6]], "species": ["Cu", "Cu", "Cu", "Cu", "Cu", "Cu", "Cu", "Cu", "Cu", "Ti", "Ti", "Ti", "Ti", "Ti", "Ti", "Ti", "Ti", "Ti", "Si", "Si", "Ge", "Ti", "Ti", "Ti", "Ti", "Ti", "Ti", "Ge", "Ti", "Si", "Ge", "Ti", "Ge", "Si", "Ge", "Si", "Ge", "Si", "Si", "Ge", "Ge", "Si", "Ge", "Ge", "Ge", "Si", "Ge", "Si", "Si", "Si", "Si", "Si", "Si", "Ge", "Ge", "Ge", "Ge", "Si", "Si", "Si", "Si", "Ge", "Ge", "Ge", "Ge", "Si", "Si", "Si", "Si", "Ge", "Ge", "Ge", "Ge", "Si", "Si", "Si", "Si", "Ge", "Ge", "Ge", "Ge", "Si", "Si", "Si", "Si", "Ge", "Ge", "Ge", "Ge", "Si", "Si", "Si", "Si", "Ge", "Ge", "Ge", "Ge", "Si", "Si", "Si", "Si", "Ge", "Ge", "Ge", "Ge", "Si", "Si", "Ge", "Ge", "Ge", "Si", "Si", "Ge", "Ge", "Ge", "Ti", "Ge", "Si", "Si", "Si", "Si", "Ge", "Ti", "Ti", "Ti", "Si", "Ge", "Ti", "Ti", "Ti", "Ti", "Ti", "Si", "Ge", "Ge", "Si", "Ti", "Ti", "Ti", "Ti", "Ti", "Ti", "Ti", "Ti", "Ti", "Cu", "Cu", "Cu", "Cu", "Cu", "Cu", "Cu", "Cu", "Cu", "Cu", "Cu", "Cu", "Cu", "Cu", "Cu", "Cu", "Cu", "Cu", "Ti", "Ti", "Ti", "Ti", "Ti", "Ti", "Ti", "Ti", "Ti", "Ti", "Ti", "Ti", "Ti", "Ti", "Ti", "Ti", "Ti", "Ti", "Cu", "Cu", "Cu", "Cu", "Cu", "Cu", "Cu", "Cu", "Cu"], "cartesian_positions_angstrom": [[-8.031, 6.407, -15.908], [-5.147, 6.037, -15.802], [1.051, 4.616, -15.842], [-2.228, 5.619, -15.795], [-7.929, 9.898, -15.757], [0.356, 1.887, -15.784], [-4.672, 9.37, -15.827], [-5.461, 2.792, -15.721], [-2.633, 2.375, -15.688], [-6.494, 8.019, -14.828], [-0.231, 6.292, -14.369], [-10.002, 5.647, -14.442], [2.637, 6.086, -14.275], [-3.558, 7.368, -14.287], [-3.776, 4.336, -14.309], [2.07, 3.012, -14.179], [-0.874, 3.584, -14.182], [-6.726, 4.748, -14.079], [-5.354, 2.57, -13.249], [-4.986, 9.18, -13.26], [-7.926, 6.949, -13.178], [-7.564, 9.678, -12.699], [-2.764, 2.412, -12.54], [-5.474, 6.729, -12.348], [-2.39, 5.823, -12.208], [0.048, 1.543, -12.114], [1.464, 5.082, -12.016], [-4.612, 4.319, -11.734], [-9.291, 5.578, -11.641], [-9.407, 8.28, -11.548], [-0.844, 3.925, -11.575], [-7.072, 3.389, -11.484], [-5.805, 8.789, -10.885], [-7.815, 10.718, -10.262], [-1.878, 1.406, -10.091], [-0.116, 5.569, -9.9], [-1.966, 7.128, -9.856], [-3.831, 5.622, -9.767], [-7.617, 5.372, -9.76], [-9.749, 6.876, -9.582], [-5.816, 6.859, -9.416], [-1.969, 2.661, -7.971], [-7.84, 9.768, -7.963], [-3.905, 4.097, -7.895], [-0.078, 4.164, -7.912], [-5.883, 2.749, -7.785], [-7.797, 4.168, -7.725], [1.944, 2.854, -7.79], [-5.872, 8.411, -7.673], [-7.832, 5.585, -5.832], [-3.9, 5.508, -5.911], [-0.012, 0.011, -5.93], [-0.008, 5.507, -5.9], [-5.857, 6.92, -5.82], [-1.946, 6.898, -5.857], [-9.81, 6.951, -5.868], [-1.977, 1.378, -5.917], [-5.881, 8.317, -3.921], [-5.881, 2.772, -3.921], [1.96, 2.772, -3.921], [-1.96, 2.772, -3.921], [-7.841, 4.158, -3.921], [-3.921, 4.158, -3.921], [-7.841, 9.703, -3.921], [0.0, 4.158, -3.921], [-7.841, 5.545, -1.96], [-3.921, 5.545, -1.96], [0.0, 0.0, -1.96], [0.0, 5.545, -1.96], [-5.881, 6.931, -1.96], [-1.96, 6.931, -1.96], [-9.802, 6.931, -1.96], [-1.96, 1.386, -1.96], [-5.881, 8.317, 0.0], [-5.881, 2.772, 0.0], [1.96, 2.772, 0.0], [-1.96, 2.772, 0.0], [-7.841, 4.158, 0.0], [-3.921, 4.158, 0.0], [-7.841, 9.703, 0.0], [0.0, 4.158, 0.0], [-7.841, 5.545, 1.96], [-3.921, 5.545, 1.96], [0.0, 0.0, 1.96], [0.0, 5.545, 1.96], [-5.881, 6.931, 1.96], [-1.96, 6.931, 1.96], [-9.802, 6.931, 1.96], [-1.96, 1.386, 1.96], [-5.881, 8.317, 3.921], [-5.881, 2.772, 3.921], [1.96, 2.772, 3.921], [-1.96, 2.772, 3.921], [-7.841, 4.158, 3.921], [-3.921, 4.158, 3.921], [-7.841, 9.703, 3.921], [0.0, 4.158, 3.921], [-7.801, 5.583, 5.867], [-3.934, 5.5, 5.925], [-0.016, 0.043, 5.866], [0.003, 5.536, 5.885], [-5.846, 6.971, 5.914], [-1.975, 6.838, 5.761], [-9.788, 6.937, 5.867], [-1.98, 1.416, 5.902], [-5.864, 2.692, 7.625], [1.878, 2.84, 7.769], [-7.861, 9.774, 7.842], [-7.723, 4.178, 7.8], [-0.063, 4.248, 7.918], [-1.957, 2.749, 7.908], [-5.851, 8.37, 7.91], [-3.978, 4.119, 7.94], [-2.011, 6.959, 9.596], [-10.07, 6.855, 9.558], [-7.683, 7.923, 9.791], [-1.743, 1.349, 9.913], [-6.895, 5.504, 9.72], [-0.215, 5.457, 10.03], [-7.778, 10.637, 10.182], [-4.589, 4.725, 10.248], [-5.345, 8.392, 10.419], [-6.896, 3.34, 11.124], [-3.805, 2.348, 11.106], [-9.013, 5.369, 11.316], [-9.564, 8.156, 11.585], [-1.35, 3.587, 11.581], [-2.545, 5.803, 11.756], [0.008, 1.335, 12.114], [-5.634, 6.408, 12.004], [1.037, 4.849, 12.288], [-7.496, 9.366, 12.406], [-7.994, 6.796, 13.0], [-4.898, 8.926, 12.997], [-5.52, 2.608, 13.037], [-2.407, 1.752, 13.138], [-3.586, 4.029, 13.93], [-6.807, 4.703, 14.023], [-9.959, 5.434, 14.193], [-3.578, 6.964, 14.102], [-9.607, 8.355, 14.19], [-0.48, 6.228, 14.227], [-0.771, 3.403, 14.167], [2.851, 5.617, 14.345], [-6.35, 7.606, 14.565], [-5.554, 2.766, 15.562], [-2.507, 1.999, 15.601], [-4.989, 5.558, 15.657], [-4.728, 9.148, 15.679], [-8.205, 6.438, 15.719], [-7.664, 9.42, 15.7], [0.934, 4.58, 15.695], [0.421, 1.643, 15.718], [-2.249, 5.303, 15.696], [-6.395, 7.631, 17.065], [-6.85, 4.621, 16.905], [-3.516, 7.218, 16.832], [-9.479, 8.285, 16.932], [-10.045, 5.318, 16.933], [-0.909, 3.453, 16.898], [2.726, 5.761, 16.977], [-3.758, 3.806, 16.877], [-0.361, 6.42, 16.906], [-7.766, 9.524, 18.43], [-8.214, 6.429, 18.398], [-4.747, 8.984, 18.392], [0.937, 4.568, 18.392], [0.474, 1.561, 18.409], [-2.142, 5.248, 18.367], [-2.521, 2.098, 18.369], [-5.1, 5.817, 18.376], [-5.577, 2.732, 18.317], [-6.494, 7.679, 20.11], [-6.861, 4.548, 20.06], [-3.388, 7.15, 20.067], [-9.51, 8.249, 20.108], [-9.978, 5.28, 20.135], [-0.85, 3.418, 20.098], [2.665, 5.842, 20.112], [-3.821, 3.957, 20.056], [-0.343, 6.402, 20.074], [-7.844, 9.597, 21.546], [-8.053, 6.234, 21.646], [-4.818, 8.996, 21.523], [1.01, 4.487, 21.551], [0.348, 1.656, 21.631], [-2.2, 5.36, 21.564], [-2.564, 2.125, 21.556], [-5.111, 5.858, 21.349], [-5.391, 2.581, 21.572]]}}, {"contact_face": "(001)", "contact_strains_percent": [3.2, -2.7], "area_angstrom2": 87.0, "formula": "Cu37Ge56Si56Ti55", "electron_barrier_eV": 0.49, "hole_barrier_eV": 0.54, "interface_energy_J_per_m2": -0.09, "rough_electron_barriers_at_the_semiconductors_upper_and_lower_faces_from_the_field_in_its_middle_eV": [0.6, 0.39], "k_mesh": [4, 4, 1], "largest_force_eV_per_angstrom": 0.05, "relaxation_settled": true, "thickest_mixed_layer_angstrom": 4.1, "contact_atoms": 92, "contact_atoms_over_3.6_angstrom_from_the_semiconductors": 46, "structure_from_the_learned_potential": {"lattice_angstrom": [[7.841, 5.545, 0.0], [-7.841, 5.545, 0.0], [2.46, -0.196, 41.73]], "species": ["Cu", "Cu", "Cu", "Cu", "Cu", "Cu", "Cu", "Cu", "Cu", "Ti", "Ti", "Ti", "Ti", "Ti", "Ti", "Ti", "Ti", "Ti", "Si", "Si", "Ge", "Si", "Ti", "Ti", "Ti", "Ti", "Ti", "Ti", "Ti", "Si", "Ge", "Ti", "Ge", "Ge", "Ge", "Ti", "Ge", "Si", "Si", "Ge", "Ge", "Si", "Si", "Si", "Si", "Ge", "Si", "Ge", "Ge", "Si", "Ge", "Si", "Si", "Si", "Si", "Ge", "Ge", "Ge", "Ge", "Si", "Si", "Si", "Si", "Ge", "Ge", "Ge", "Ge", "Si", "Si", "Si", "Si", "Ge", "Ge", "Ge", "Ge", "Si", "Si", "Si", "Si", "Ge", "Ge", "Ge", "Ge", "Si", "Si", "Si", "Si", "Ge", "Ge", "Ge", "Ge", "Si", "Si", "Si", "Si", "Ge", "Ge", "Ge", "Ge", "Si", "Si", "Si", "Si", "Ge", "Ge", "Ge", "Ge", "Ge", "Si", "Ge", "Si", "Ge", "Ge", "Si", "Si", "Ge", "Ge", "Si", "Si", "Si", "Ge", "Si", "Ge", "Si", "Ge", "Si", "Ge", "Ge", "Si", "Ti", "Ge", "Ti", "Ge", "Cu", "Si", "Si", "Ti", "Ti", "Si", "Ge", "Ti", "Ti", "Ge", "Ti", "Si", "Ti", "Ge", "Ti", "Ti", "Si", "Ti", "Ti", "Ti", "Ti", "Ti", "Ti", "Ti", "Ti", "Ti", "Cu", "Cu", "Cu", "Cu", "Cu", "Cu", "Cu", "Cu", "Cu", "Cu", "Cu", "Cu", "Cu", "Cu", "Cu", "Cu", "Cu", "Cu", "Ti", "Ti", "Ti", "Ti", "Ti", "Ti", "Ti", "Ti", "Ti", "Ti", "Ti", "Ti", "Ti", "Ti", "Ti", "Ti", "Ti", "Ti", "Cu", "Cu", "Cu", "Cu", "Cu", "Cu", "Cu", "Cu", "Cu"], "cartesian_positions_angstrom": [[2.467, 6.794, -16.261], [-3.656, 3.911, -16.278], [-6.236, 5.466, -16.25], [0.847, 4.303, -16.209], [-1.024, 1.728, -16.234], [-1.862, 6.231, -16.155], [-4.45, 8.251, -16.112], [-0.14, 8.573, -16.053], [5.167, 4.916, -16.011], [-1.469, 4.021, -15.067], [1.127, 2.034, -14.91], [2.119, 8.852, -14.903], [4.649, 7.162, -14.761], [2.888, 4.878, -14.674], [-4.19, 6.114, -14.706], [0.487, 6.405, -14.552], [-2.145, 8.186, -14.501], [-0.492, 10.821, -14.54], [0.459, 4.057, -13.557], [-3.494, 3.954, -13.607], [3.41, 2.928, -13.145], [-5.973, 4.966, -13.086], [-1.54, 2.318, -12.659], [4.979, 5.078, -12.713], [0.187, 8.486, -12.788], [-1.488, 5.576, -12.618], [2.96, 7.573, -12.538], [1.329, 1.83, -12.19], [1.977, 5.158, -11.89], [-2.206, 8.172, -11.871], [-0.374, 10.915, -11.907], [-4.039, 6.292, -11.846], [-0.025, 3.683, -11.125], [-3.375, 3.767, -11.167], [1.866, 7.172, -10.115], [-6.009, 4.321, -10.53], [5.71, 7.041, -10.068], [3.866, 5.49, -10.16], [0.018, 5.627, -9.807], [-2.019, 6.913, -9.836], [-5.781, 7.09, -9.749], [-0.022, 0.3, -9.57], [-3.916, 5.47, -9.447], [-1.952, 2.711, -7.923], [1.965, 8.232, -7.92], [3.921, 4.277, -7.976], [-2.002, 8.368, -7.91], [-0.016, 4.163, -7.852], [0.027, 9.653, -7.875], [2.01, 2.856, -7.788], [-3.903, 4.032, -7.603], [-3.928, 5.586, -5.809], [0.02, -0.023, -5.903], [-0.029, 5.538, -5.888], [3.948, 5.54, -5.921], [1.954, 6.889, -5.895], [-1.966, 6.968, -5.918], [5.911, 6.926, -5.908], [-5.886, 6.949, -5.876], [-1.96, 8.317, -3.921], [1.96, 2.772, -3.921], [1.96, 8.317, -3.921], [-1.96, 2.772, -3.921], [-3.921, 4.158, -3.921], [0.0, 9.703, -3.921], [0.0, 4.158, -3.921], [3.921, 4.158, -3.921], [0.0, 0.0, -1.96], [3.921, 5.545, -1.96], [-3.921, 5.545, -1.96], [0.0, 5.545, -1.96], [-1.96, 6.931, -1.96], [-5.881, 6.931, -1.96], [1.96, 6.931, -1.96], [5.881, 6.931, -1.96], [1.96, 2.772, 0.0], [-1.96, 2.772, 0.0], [-1.96, 8.317, 0.0], [1.96, 8.317, 0.0], [0.0, 9.703, 0.0], [3.921, 4.158, 0.0], [-3.921, 4.158, 0.0], [0.0, 4.158, 0.0], [3.921, 5.545, 1.96], [0.0, 5.545, 1.96], [-7.841, 5.545, 1.96], [-3.921, 5.545, 1.96], [-5.881, 6.931, 1.96], [5.881, 6.931, 1.96], [-1.96, 6.931, 1.96], [1.96, 6.931, 1.96], [-1.96, 2.772, 3.921], [1.96, 8.317, 3.921], [1.96, 2.772, 3.921], [-1.96, 8.317, 3.921], [3.921, 4.158, 3.921], [0.0, 4.158, 3.921], [0.0, 9.703, 3.921], [-3.921, 4.158, 3.921], [0.002, 5.542, 5.892], [-3.924, 5.547, 5.878], [3.906, 5.518, 5.924], [0.004, 0.008, 5.874], [5.871, 6.91, 5.853], [1.961, 6.929, 5.896], [-5.881, 6.944, 5.904], [-1.958, 6.928, 5.874], [-3.955, 4.14, 7.824], [-1.974, 2.765, 7.789], [0.008, 9.717, 7.828], [-1.944, 8.321, 7.823], [0.002, 4.154, 7.869], [3.925, 4.13, 7.918], [1.935, 8.3, 7.87], [1.952, 2.764, 7.902], [5.866, 6.872, 9.703], [-1.989, 6.906, 9.743], [-3.97, 5.538, 9.767], [0.054, 5.58, 9.821], [0.011, 11.05, 9.855], [1.962, 1.405, 9.893], [3.888, 5.509, 9.916], [2.028, 7.06, 9.914], [-2.013, 2.931, 11.434], [0.114, 9.298, 11.487], [-2.18, 8.316, 11.717], [-3.889, 4.395, 11.853], [0.044, 4.146, 11.869], [2.062, 2.755, 11.953], [0.802, 6.832, 12.202], [3.042, 5.057, 12.195], [5.696, 5.275, 12.263], [-2.536, 6.232, 13.032], [-7.377, 5.495, 13.118], [-2.482, 1.9, 13.437], [2.279, 8.683, 13.545], [4.043, 3.135, 13.786], [-0.594, 8.876, 13.986], [1.761, 1.614, 14.072], [-1.12, 3.637, 14.385], [1.26, 4.182, 14.388], [3.436, 6.266, 14.483], [0.956, 6.72, 14.713], [-0.631, 1.222, 15.134], [-4.033, 6.495, 15.132], [-3.477, 3.49, 15.239], [5.44, 4.749, 15.242], [-1.461, 5.948, 15.354], [-6.097, 4.881, 15.424], [-0.075, 8.071, 16.334], [3.21, 4.262, 16.702], [1.651, 1.754, 16.77], [-2.517, 8.024, 16.775], [2.413, 8.162, 16.903], [-1.068, 3.588, 16.998], [4.966, 6.682, 16.98], [0.82, 5.752, 17.11], [-0.434, 10.394, 17.1], [-3.796, 5.326, 17.22], [-1.517, 5.902, 18.346], [-0.592, 1.512, 18.37], [-6.033, 4.92, 18.373], [1.137, 3.642, 18.474], [-3.319, 3.188, 18.438], [5.204, 4.505, 18.451], [-4.296, 7.627, 18.487], [2.943, 6.208, 18.517], [0.112, 8.123, 18.586], [-3.77, 5.408, 19.736], [-2.097, 7.932, 19.687], [-0.352, 10.367, 19.71], [-1.145, 3.661, 19.653], [0.661, 5.918, 19.723], [2.344, 8.378, 19.671], [1.496, 1.507, 19.7], [3.177, 4.129, 19.79], [5.09, 6.644, 19.706], [-3.326, 3.228, 21.107], [-1.577, 5.753, 21.113], [0.152, 8.151, 21.154], [-0.68, 1.417, 21.135], [1.037, 3.791, 21.158], [2.796, 6.289, 21.163], [-5.947, 4.993, 21.13], [-4.201, 7.522, 21.171], [5.391, 4.479, 21.162], [-3.756, 5.358, 22.831], [-2.014, 7.893, 22.863], [-0.259, 10.326, 22.897], [-1.168, 3.582, 22.84], [0.584, 5.993, 22.873], [2.324, 8.418, 22.873], [1.487, 1.615, 22.863], [3.242, 4.144, 22.866], [4.963, 6.627, 22.817], [-3.366, 3.174, 24.22], [-1.617, 5.861, 24.326], [0.164, 8.173, 24.366], [-0.741, 1.429, 24.297], [1.065, 3.795, 24.177], [2.758, 6.272, 24.33], [-5.933, 4.939, 24.35], [-4.158, 7.493, 24.262], [5.468, 4.528, 24.29]]}, "structure_relaxed_in_r2scan": {"lattice_angstrom": [[7.841, 5.545, 0.0], [-7.841, 5.545, 0.0], [2.459, -0.218, 41.767]], "species": ["Cu", "Cu", "Cu", "Cu", "Cu", "Cu", "Cu", "Cu", "Cu", "Ti", "Ti", "Ti", "Ti", "Ti", "Ti", "Ti", "Ti", "Ti", "Si", "Si", "Ge", "Si", "Ti", "Ti", "Ti", "Ti", "Ti", "Ti", "Ti", "Si", "Ge", "Ti", "Ge", "Ge", "Ge", "Ti", "Ge", "Si", "Si", "Ge", "Ge", "Si", "Si", "Si", "Si", "Ge", "Si", "Ge", "Ge", "Si", "Ge", "Si", "Si", "Si", "Si", "Ge", "Ge", "Ge", "Ge", "Si", "Si", "Si", "Si", "Ge", "Ge", "Ge", "Ge", "Si", "Si", "Si", "Si", "Ge", "Ge", "Ge", "Ge", "Si", "Si", "Si", "Si", "Ge", "Ge", "Ge", "Ge", "Si", "Si", "Si", "Si", "Ge", "Ge", "Ge", "Ge", "Si", "Si", "Si", "Si", "Ge", "Ge", "Ge", "Ge", "Si", "Si", "Si", "Si", "Ge", "Ge", "Ge", "Ge", "Ge", "Si", "Ge", "Si", "Ge", "Ge", "Si", "Si", "Ge", "Ge", "Si", "Si", "Si", "Ge", "Si", "Ge", "Si", "Ge", "Si", "Ge", "Ge", "Si", "Ti", "Ge", "Ti", "Ge", "Cu", "Si", "Si", "Ti", "Ti", "Si", "Ge", "Ti", "Ti", "Ge", "Ti", "Si", "Ti", "Ge", "Ti", "Ti", "Si", "Ti", "Ti", "Ti", "Ti", "Ti", "Ti", "Ti", "Ti", "Ti", "Cu", "Cu", "Cu", "Cu", "Cu", "Cu", "Cu", "Cu", "Cu", "Cu", "Cu", "Cu", "Cu", "Cu", "Cu", "Cu", "Cu", "Cu", "Ti", "Ti", "Ti", "Ti", "Ti", "Ti", "Ti", "Ti", "Ti", "Ti", "Ti", "Ti", "Ti", "Ti", "Ti", "Ti", "Ti", "Ti", "Cu", "Cu", "Cu", "Cu", "Cu", "Cu", "Cu", "Cu", "Cu"], "cartesian_positions_angstrom": [[2.494, 6.821, -16.271], [-3.659, 3.883, -16.286], [-6.226, 5.512, -16.262], [0.824, 4.323, -16.22], [-1.009, 1.754, -16.229], [-1.835, 6.251, -16.125], [-4.467, 8.236, -16.144], [-0.142, 8.609, -16.057], [5.155, 4.926, -16.026], [-1.482, 4.006, -15.046], [1.133, 2.067, -14.916], [2.112, 8.88, -14.904], [4.651, 7.134, -14.745], [2.867, 4.891, -14.684], [-4.2, 6.1, -14.68], [0.494, 6.439, -14.548], [-2.208, 8.273, -14.582], [-0.46, 10.852, -14.548], [0.453, 4.076, -13.545], [-3.506, 3.952, -13.622], [3.385, 2.911, -13.189], [-5.972, 4.964, -13.062], [-1.571, 2.321, -12.629], [4.97, 5.042, -12.786], [0.18, 8.512, -12.852], [-1.518, 5.523, -12.616], [2.907, 7.626, -12.548], [1.324, 1.825, -12.197], [2.016, 5.18, -11.909], [-2.158, 8.127, -11.932], [-0.407, 10.892, -11.907], [-4.044, 6.329, -11.799], [-0.011, 3.706, -11.142], [-3.397, 3.797, -11.184], [1.945, 7.133, -10.064], [-6.01, 4.312, -10.515], [5.737, 7.084, -9.998], [3.923, 5.482, -10.137], [0.035, 5.626, -9.781], [-2.004, 6.94, -9.854], [-5.814, 7.085, -9.766], [-0.044, 0.294, -9.569], [-3.92, 5.491, -9.413], [-1.963, 2.743, -7.875], [1.963, 8.224, -7.873], [3.923, 4.272, -7.976], [-1.995, 8.36, -7.901], [-0.012, 4.174, -7.832], [0.029, 9.652, -7.87], [2.01, 2.845, -7.794], [-3.922, 4.047, -7.585], [-3.932, 5.596, -5.799], [0.019, -0.022, -5.898], [-0.023, 5.542, -5.87], [3.949, 5.532, -5.917], [1.961, 6.881, -5.872], [-1.961, 6.965, -5.915], [5.905, 6.921, -5.899], [-5.892, 6.951, -5.877], [-1.96, 8.317, -3.921], [1.96, 2.772, -3.921], [1.96, 8.317, -3.921], [-1.96, 2.772, -3.921], [-3.921, 4.158, -3.921], [0.0, 9.703, -3.921], [0.0, 4.158, -3.921], [3.921, 4.158, -3.921], [0.0, 0.0, -1.96], [3.921, 5.545, -1.96], [-3.921, 5.545, -1.96], [0.0, 5.545, -1.96], [-1.96, 6.931, -1.96], [-5.881, 6.931, -1.96], [1.96, 6.931, -1.96], [5.881, 6.931, -1.96], [1.96, 2.772, 0.0], [-1.96, 2.772, 0.0], [-1.96, 8.317, 0.0], [1.96, 8.317, 0.0], [0.0, 9.703, 0.0], [3.921, 4.158, 0.0], [-3.921, 4.158, 0.0], [0.0, 4.158, 0.0], [3.921, 5.545, 1.96], [0.0, 5.545, 1.96], [-7.841, 5.545, 1.96], [-3.921, 5.545, 1.96], [-5.881, 6.931, 1.96], [5.881, 6.931, 1.96], [-1.96, 6.931, 1.96], [1.96, 6.931, 1.96], [-1.96, 2.772, 3.921], [1.96, 8.317, 3.921], [1.96, 2.772, 3.921], [-1.96, 8.317, 3.921], [3.921, 4.158, 3.921], [0.0, 4.158, 3.921], [0.0, 9.703, 3.921], [-3.921, 4.158, 3.921], [-0.004, 5.546, 5.877], [-3.922, 5.546, 5.874], [3.906, 5.525, 5.914], [0.001, 0.014, 5.861], [5.87, 6.911, 5.844], [1.953, 6.928, 5.887], [-5.882, 6.941, 5.897], [-1.96, 6.926, 5.868], [-3.955, 4.136, 7.81], [-1.965, 2.775, 7.764], [-0.013, 9.727, 7.808], [-1.949, 8.309, 7.82], [-0.001, 4.17, 7.852], [3.928, 4.12, 7.894], [1.924, 8.32, 7.84], [1.939, 2.773, 7.882], [5.854, 6.909, 9.691], [-2.02, 6.907, 9.764], [-3.992, 5.544, 9.733], [0.038, 5.598, 9.796], [-0.006, 11.037, 9.836], [1.934, 1.411, 9.878], [3.863, 5.53, 9.849], [2.015, 7.076, 9.874], [-1.989, 2.978, 11.425], [-0.007, 9.237, 11.44], [-2.404, 8.407, 11.659], [-3.834, 4.487, 11.856], [0.074, 4.181, 11.835], [2.116, 2.776, 11.92], [0.868, 6.875, 12.189], [3.082, 5.139, 12.187], [5.78, 5.37, 12.116], [-2.505, 6.347, 13.078], [-7.178, 5.299, 13.131], [-2.432, 1.919, 13.413], [2.332, 8.772, 13.423], [4.005, 3.182, 13.777], [-0.707, 8.783, 13.924], [1.762, 1.604, 14.071], [-1.09, 3.604, 14.451], [1.275, 4.192, 14.284], [3.51, 6.299, 14.497], [1.004, 6.726, 14.694], [-0.617, 1.152, 15.104], [-4.003, 6.584, 15.162], [-3.472, 3.458, 15.242], [5.442, 4.682, 15.324], [-1.432, 5.94, 15.363], [-6.032, 4.872, 15.459], [-0.001, 8.127, 16.252], [3.19, 4.251, 16.759], [1.63, 1.766, 16.779], [-2.402, 7.986, 16.886], [2.447, 8.184, 16.996], [-1.085, 3.572, 17.048], [4.948, 6.677, 16.983], [0.758, 5.78, 17.082], [-0.398, 10.4, 17.115], [-3.789, 5.311, 17.214], [-1.54, 5.813, 18.39], [-0.62, 1.465, 18.392], [-6.012, 5.0, 18.39], [1.117, 3.682, 18.478], [-3.29, 3.2, 18.47], [5.253, 4.516, 18.468], [-4.298, 7.59, 18.488], [2.9, 6.202, 18.523], [0.104, 8.091, 18.544], [-3.769, 5.399, 19.767], [-2.086, 7.892, 19.691], [-0.321, 10.32, 19.737], [-1.128, 3.614, 19.716], [0.638, 5.933, 19.735], [2.335, 8.416, 19.692], [1.476, 1.568, 19.72], [3.199, 4.118, 19.757], [5.046, 6.636, 19.729], [-3.332, 3.223, 21.154], [-1.571, 5.735, 21.158], [0.155, 8.138, 21.178], [-0.686, 1.393, 21.163], [1.05, 3.805, 21.194], [2.789, 6.292, 21.184], [-5.952, 5.017, 21.158], [-4.204, 7.53, 21.195], [5.387, 4.459, 21.178], [-3.759, 5.362, 22.856], [-2.01, 7.871, 22.89], [-0.268, 10.311, 22.892], [-1.168, 3.564, 22.854], [0.594, 5.994, 22.893], [2.32, 8.426, 22.886], [1.482, 1.621, 22.876], [3.246, 4.151, 22.885], [4.965, 6.612, 22.839], [-3.367, 3.186, 24.242], [-1.584, 5.811, 24.362], [0.162, 8.159, 24.381], [-0.722, 1.415, 24.322], [1.057, 3.797, 24.213], [2.768, 6.284, 24.372], [-5.937, 4.957, 24.377], [-4.178, 7.511, 24.278], [5.45, 4.502, 24.324]]}}, {"contact_face": "(101)", "contact_strains_percent": [3.2, 2.3], "area_angstrom2": 65.2, "formula": "Cu24Ge37Si36Ti32", "electron_barrier_eV": 0.32, "hole_barrier_eV": 0.72, "interface_energy_J_per_m2": -0.15, "rough_electron_barriers_at_the_semiconductors_upper_and_lower_faces_from_the_field_in_its_middle_eV": [0.44, 0.19], "depth_of_the_deepest_atom_whose_bonding_differs_from_the_bulks_angstrom": 4.1, "k_mesh": [4, 4, 1], "largest_force_eV_per_angstrom": 0.055, "relaxation_settled": true, "thickest_mixed_layer_angstrom": 2.5, "contact_atoms": 56, "contact_atoms_over_3.6_angstrom_from_the_semiconductors": 23, "structure_from_the_learned_potential": {"lattice_angstrom": [[3.921, 5.545, 0.0], [-7.841, 5.545, 0.0], [1.589, -2.03, 35.388]], "species": ["Ti", "Ti", "Ti", "Ti", "Ti", "Ti", "Cu", "Cu", "Cu", "Cu", "Cu", "Cu", "Ge", "Ti", "Ti", "Si", "Ti", "Si", "Ti", "Si", "Ti", "Ti", "Ti", "Ge", "Ge", "Ge", "Si", "Ge", "Si", "Si", "Si", "Ge", "Si", "Ge", "Ge", "Si", "Si", "Si", "Ge", "Ge", "Ge", "Si", "Si", "Si", "Ge", "Ge", "Ge", "Si", "Si", "Si", "Ge", "Ge", "Ge", "Si", "Si", "Si", "Ge", "Ge", "Ge", "Si", "Si", "Si", "Ge", "Ge", "Ge", "Si", "Si", "Si", "Ge", "Ge", "Ge", "Si", "Si", "Si", "Ge", "Ge", "Ge", "Ge", "Ge", "Si", "Ge", "Si", "Si", "Si", "Ge", "Ge", "Ti", "Ge", "Si", "Ti", "Ti", "Si", "Ti", "Ti", "Si", "Ge", "Ti", "Ge", "Ti", "Cu", "Cu", "Cu", "Cu", "Cu", "Cu", "Ti", "Ti", "Ti", "Ti", "Ti", "Ti", "Cu", "Cu", "Cu", "Cu", "Cu", "Cu", "Ti", "Ti", "Ti", "Ti", "Ti", "Ti", "Cu", "Cu", "Cu", "Cu", "Cu", "Cu"], "cartesian_positions_angstrom": [[1.158, 2.018, -15.484], [-3.994, 5.715, -15.466], [-1.307, 3.82, -15.41], [-0.02, 8.464, -14.901], [-2.701, 10.339, -14.868], [2.608, 6.661, -14.729], [-2.64, 7.77, -14.286], [0.22, 5.879, -14.008], [2.712, 4.168, -13.973], [-5.019, 7.193, -13.687], [-2.335, 5.419, -13.584], [0.374, 3.311, -13.298], [-4.623, 4.611, -12.971], [-2.226, 2.861, -12.692], [-7.116, 6.253, -12.491], [-3.231, 9.179, -12.418], [-0.968, 7.541, -12.246], [-0.826, 4.901, -11.915], [1.768, 5.588, -11.812], [-5.661, 8.48, -11.748], [-3.595, 6.708, -11.617], [-0.199, 2.857, -10.44], [-5.398, 4.095, -10.48], [-2.84, 2.257, -10.294], [-4.071, 11.125, -10.035], [-5.758, 6.846, -9.859], [0.154, 5.507, -9.769], [-1.732, 6.981, -9.691], [-3.666, 5.573, -9.459], [-1.954, 2.692, -8.004], [-5.861, 8.271, -7.905], [-3.936, 9.745, -7.95], [-1.949, 8.402, -7.799], [0.027, 4.091, -7.817], [-3.851, 4.138, -7.625], [-3.919, 5.609, -5.791], [-7.84, 5.523, -5.923], [0.004, 5.539, -5.896], [-1.946, 6.947, -5.874], [-5.895, 6.937, -5.893], [1.979, 6.917, -5.942], [-1.96, 8.317, -3.921], [-5.881, 8.317, -3.921], [-1.96, 2.772, -3.921], [-3.921, 4.158, -3.921], [-3.921, 9.703, -3.921], [0.0, 4.158, -3.921], [-3.921, 5.545, -1.96], [0.0, 0.0, -1.96], [0.0, 5.545, -1.96], [-1.96, 6.931, -1.96], [-5.881, 6.931, -1.96], [1.96, 6.931, -1.96], [-1.96, 8.317, 0.0], [-5.881, 8.317, 0.0], [-1.96, 2.772, 0.0], [-3.921, 4.158, 0.0], [-3.921, 9.703, 0.0], [0.0, 4.158, 0.0], [-3.921, 5.545, 1.96], [-7.841, 5.545, 1.96], [0.0, 5.545, 1.96], [-1.96, 6.931, 1.96], [-5.881, 6.931, 1.96], [1.96, 6.931, 1.96], [-1.96, 8.317, 3.921], [1.96, 2.772, 3.921], [-1.96, 2.772, 3.921], [-3.921, 4.158, 3.921], [-3.921, 9.703, 3.921], [0.0, 4.158, 3.921], [-3.925, 5.561, 5.873], [-7.841, 5.576, 5.816], [0.002, 5.552, 5.914], [-1.957, 6.942, 5.921], [-5.88, 6.938, 5.909], [1.956, 6.942, 5.877], [-3.988, 9.664, 7.671], [-3.926, 4.219, 7.838], [-1.979, 2.852, 7.787], [0.03, 4.167, 7.886], [-1.965, 8.356, 7.902], [-5.921, 8.183, 7.974], [3.912, 5.581, 9.553], [1.914, 6.952, 9.659], [-3.852, 5.703, 9.79], [-4.32, 8.344, 10.077], [-1.789, 7.208, 10.011], [0.292, 5.146, 10.135], [0.67, 2.515, 10.328], [-6.026, 5.814, 11.238], [-4.151, 4.062, 11.653], [2.776, 5.146, 11.832], [0.049, 7.054, 11.814], [-1.466, 2.42, 11.791], [-2.795, 8.98, 12.202], [-2.722, 6.328, 12.371], [-5.446, 8.112, 12.556], [0.073, 4.373, 12.526], [0.254, 1.656, 13.144], [-2.497, 3.79, 13.324], [-4.936, 5.504, 13.504], [1.722, 6.711, 13.835], [-0.927, 8.527, 13.931], [-3.438, 10.478, 14.03], [-0.776, 5.998, 14.598], [1.88, 4.199, 14.63], [-3.394, 7.877, 14.631], [-0.728, 3.268, 15.229], [-6.002, 6.983, 15.208], [-3.292, 5.132, 15.322], [-0.67, 0.708, 15.801], [-3.211, 2.488, 15.778], [-5.772, 4.365, 15.856], [-4.282, 9.336, 16.558], [0.906, 5.605, 16.654], [-1.699, 7.439, 16.618], [1.086, 3.032, 17.356], [-1.526, 4.882, 17.401], [-4.208, 6.754, 17.33], [-6.833, 5.772, 17.806], [-1.577, 2.06, 17.836], [-4.177, 3.91, 17.834], [2.551, 4.994, 18.566], [-0.176, 6.864, 18.604], [-2.757, 8.802, 18.534], [-5.071, 8.127, 19.418], [0.184, 4.375, 19.419], [-2.665, 6.352, 19.342]]}, "structure_relaxed_in_r2scan": {"lattice_angstrom": [[3.921, 5.545, 0.0], [-7.841, 5.545, 0.0], [1.592, -2.011, 35.32]], "species": ["Ti", "Ti", "Ti", "Ti", "Ti", "Ti", "Cu", "Cu", "Cu", "Cu", "Cu", "Cu", "Ge", "Ti", "Ti", "Si", "Ti", "Si", "Ti", "Si", "Ti", "Ti", "Ti", "Ge", "Ge", "Ge", "Si", "Ge", "Si", "Si", "Si", "Ge", "Si", "Ge", "Ge", "Si", "Si", "Si", "Ge", "Ge", "Ge", "Si", "Si", "Si", "Ge", "Ge", "Ge", "Si", "Si", "Si", "Ge", "Ge", "Ge", "Si", "Si", "Si", "Ge", "Ge", "Ge", "Si", "Si", "Si", "Ge", "Ge", "Ge", "Si", "Si", "Si", "Ge", "Ge", "Ge", "Si", "Si", "Si", "Ge", "Ge", "Ge", "Ge", "Ge", "Si", "Ge", "Si", "Si", "Si", "Ge", "Ge", "Ti", "Ge", "Si", "Ti", "Ti", "Si", "Ti", "Ti", "Si", "Ge", "Ti", "Ge", "Ti", "Cu", "Cu", "Cu", "Cu", "Cu", "Cu", "Ti", "Ti", "Ti", "Ti", "Ti", "Ti", "Cu", "Cu", "Cu", "Cu", "Cu", "Cu", "Ti", "Ti", "Ti", "Ti", "Ti", "Ti", "Cu", "Cu", "Cu", "Cu", "Cu", "Cu"], "cartesian_positions_angstrom": [[1.178, 2.011, -15.45], [-3.959, 5.695, -15.418], [-1.312, 3.827, -15.368], [-0.01, 8.45, -14.853], [-2.674, 10.339, -14.803], [2.624, 6.663, -14.67], [-2.632, 7.767, -14.214], [0.215, 5.898, -14.002], [2.749, 4.114, -13.999], [-5.021, 7.145, -13.665], [-2.308, 5.446, -13.507], [0.417, 3.324, -13.283], [-4.591, 4.626, -12.922], [-2.195, 2.878, -12.662], [-7.087, 6.268, -12.392], [-3.219, 9.189, -12.393], [-0.952, 7.553, -12.18], [-0.767, 4.894, -11.913], [1.784, 5.601, -11.824], [-5.612, 8.521, -11.754], [-3.617, 6.727, -11.575], [-0.166, 2.887, -10.376], [-5.43, 4.12, -10.438], [-2.831, 2.286, -10.282], [-4.191, 11.222, -9.955], [-5.763, 6.849, -9.897], [0.168, 5.542, -9.783], [-1.763, 6.982, -9.661], [-3.717, 5.612, -9.38], [-1.953, 2.675, -8.005], [-5.869, 8.275, -7.921], [-3.938, 9.751, -7.957], [-1.958, 8.384, -7.763], [0.01, 4.119, -7.828], [-3.85, 4.115, -7.592], [-3.938, 5.615, -5.785], [-7.846, 5.514, -5.919], [0.002, 5.536, -5.888], [-1.955, 6.94, -5.857], [-5.914, 6.947, -5.904], [1.978, 6.917, -5.945], [-1.96, 8.317, -3.921], [-5.881, 8.317, -3.921], [-1.96, 2.772, -3.921], [-3.921, 4.158, -3.921], [-3.921, 9.703, -3.921], [0.0, 4.158, -3.921], [-3.921, 5.545, -1.96], [0.0, 0.0, -1.96], [0.0, 5.545, -1.96], [-1.96, 6.931, -1.96], [-5.881, 6.931, -1.96], [1.96, 6.931, -1.96], [-1.96, 8.317, 0.0], [-5.881, 8.317, 0.0], [-1.96, 2.772, 0.0], [-3.921, 4.158, 0.0], [-3.921, 9.703, 0.0], [0.0, 4.158, 0.0], [-3.921, 5.545, 1.96], [-7.841, 5.545, 1.96], [0.0, 5.545, 1.96], [-1.96, 6.931, 1.96], [-5.881, 6.931, 1.96], [1.96, 6.931, 1.96], [-1.96, 8.317, 3.921], [1.96, 2.772, 3.921], [-1.96, 2.772, 3.921], [-3.921, 4.158, 3.921], [-3.921, 9.703, 3.921], [0.0, 4.158, 3.921], [-3.917, 5.572, 5.861], [-7.837, 5.584, 5.806], [0.006, 5.558, 5.903], [-1.948, 6.949, 5.918], [-5.877, 6.944, 5.904], [1.96, 6.954, 5.882], [-4.012, 9.655, 7.64], [-3.928, 4.26, 7.845], [-1.99, 2.87, 7.792], [0.03, 4.205, 7.904], [-1.968, 8.381, 7.88], [-5.929, 8.206, 7.941], [3.837, 5.574, 9.512], [1.872, 6.969, 9.674], [-3.897, 5.73, 9.804], [-4.3, 8.351, 10.045], [-1.777, 7.366, 10.054], [0.282, 5.08, 10.18], [0.662, 2.483, 10.282], [-6.112, 5.735, 11.22], [-4.162, 4.065, 11.618], [2.725, 5.084, 11.798], [0.082, 7.047, 11.832], [-1.423, 2.364, 11.815], [-2.855, 8.923, 12.206], [-2.579, 6.225, 12.289], [-5.483, 8.065, 12.539], [0.072, 4.333, 12.53], [0.247, 1.577, 13.142], [-2.529, 3.713, 13.288], [-4.875, 5.574, 13.438], [1.741, 6.673, 13.852], [-0.959, 8.558, 13.891], [-3.413, 10.433, 14.014], [-0.759, 5.99, 14.585], [1.883, 4.174, 14.626], [-3.388, 7.816, 14.594], [-0.73, 3.234, 15.193], [-6.012, 6.956, 15.197], [-3.295, 5.105, 15.295], [-0.634, 0.655, 15.789], [-3.232, 2.484, 15.74], [-5.782, 4.34, 15.839], [-4.268, 9.289, 16.554], [0.925, 5.6, 16.615], [-1.722, 7.426, 16.603], [1.084, 3.021, 17.335], [-1.514, 4.858, 17.358], [-4.204, 6.738, 17.312], [-6.816, 5.773, 17.794], [-1.566, 2.065, 17.811], [-4.159, 3.908, 17.817], [2.546, 5.002, 18.549], [-0.151, 6.878, 18.564], [-2.736, 8.79, 18.552], [-5.072, 8.141, 19.391], [0.164, 4.401, 19.394], [-2.604, 6.322, 19.297]]}}, {"contact_face": "(001)", "contact_strains_percent": [-0.0, -5.8], "area_angstrom2": 108.7, "formula": "Cu48Ge62Si63Ti64", "electron_barrier_eV": 0.51, "hole_barrier_eV": 0.53, "interface_energy_J_per_m2": -0.23, "rough_electron_barriers_at_the_semiconductors_upper_and_lower_faces_from_the_field_in_its_middle_eV": [0.37, 0.64], "depth_of_the_deepest_atom_whose_bonding_differs_from_the_bulks_angstrom": 4.1, "k_mesh": [4, 2, 1], "largest_force_eV_per_angstrom": 0.068, "relaxation_settled": true, "thickest_mixed_layer_angstrom": 4.6, "contact_atoms": 112, "contact_atoms_over_3.6_angstrom_from_the_semiconductors": 50, "structure_from_the_learned_potential": {"lattice_angstrom": [[-7.841, 5.545, 0.0], [-3.921, -11.089, 0.0], [-2.918, -0.586, 37.918]], "species": ["Cu", "Cu", "Cu", "Cu", "Cu", "Cu", "Cu", "Cu", "Cu", "Cu", "Cu", "Cu", "Ti", "Ti", "Ti", "Ti", "Ti", "Ti", "Ti", "Ti", "Ti", "Ti", "Ti", "Ti", "Ge", "Ge", "Ti", "Ge", "Ti", "Ti", "Ti", "Si", "Ti", "Si", "Ti", "Ti", "Ti", "Ge", "Ti", "Ti", "Si", "Ti", "Ti", "Si", "Si", "Ge", "Ti", "Ge", "Si", "Si", "Ti", "Ge", "Ge", "Si", "Ge", "Si", "Si", "Ge", "Si", "Si", "Ge", "Ge", "Ge", "Si", "Si", "Ge", "Ge", "Si", "Si", "Si", "Si", "Si", "Si", "Ge", "Ge", "Ge", "Ge", "Ge", "Si", "Si", "Si", "Si", "Si", "Ge", "Ge", "Ge", "Ge", "Ge", "Si", "Si", "Si", "Si", "Si", "Ge", "Ge", "Ge", "Ge", "Ge", "Si", "Si", "Si", "Si", "Si", "Ge", "Ge", "Ge", "Ge", "Ge", "Si", "Si", "Si", "Si", "Si", "Ge", "Ge", "Ge", "Ge", "Ge", "Si", "Si", "Si", "Si", "Si", "Ge", "Ge", "Ge", "Ge", "Ge", "Si", "Si", "Si", "Si", "Si", "Ge", "Ge", "Ge", "Ge", "Ge", "Ge", "Si", "Ge", "Si", "Ge", "Ge", "Si", "Si", "Ge", "Si", "Ti", "Ge", "Si", "Ti", "Ti", "Ge", "Ti", "Si", "Ge", "Si", "Ti", "Ge", "Ti", "Si", "Ge", "Ge", "Si", "Ti", "Ge", "Ti", "Cu", "Ti", "Ti", "Ti", "Ti", "Cu", "Ti", "Si", "Si", "Cu", "Ti", "Cu", "Cu", "Cu", "Cu", "Cu", "Cu", "Cu", "Si", "Cu", "Cu", "Cu", "Cu", "Cu", "Cu", "Cu", "Cu", "Cu", "Cu", "Cu", "Cu", "Cu", "Cu", "Ti", "Ti", "Ti", "Ti", "Ti", "Ti", "Ti", "Ti", "Ti", "Ti", "Ti", "Ti", "Ti", "Ti", "Ti", "Ti", "Ti", "Ti", "Ti", "Ti", "Ti", "Ti", "Ti", "Ti", "Cu", "Cu", "Cu", "Cu", "Cu", "Cu", "Cu", "Cu", "Cu", "Cu", "Cu", "Cu"], "cartesian_positions_angstrom": [[-7.194, -1.384, -16.832], [-2.9, -8.743, -16.743], [-1.93, -6.056, -16.767], [-8.2, -4.058, -16.757], [-5.851, 1.446, -16.758], [-5.119, -5.074, -16.692], [-3.078, 0.506, -16.703], [-4.091, -2.513, -16.56], [-0.348, -0.618, -16.694], [-6.114, -7.82, -16.619], [-5.094, 3.952, -16.61], [-1.232, -3.148, -16.556], [-5.074, -0.534, -15.401], [-4.946, -9.676, -15.338], [-10.115, -5.165, -15.262], [-7.238, -5.991, -15.264], [-3.962, -6.969, -15.281], [-6.315, -3.156, -15.25], [-2.961, -4.378, -15.152], [-7.04, 3.178, -15.099], [-7.778, 0.514, -15.272], [-9.031, -2.151, -14.915], [-4.049, 2.042, -14.785], [-2.237, -1.218, -14.809], [-5.242, -5.074, -13.91], [-8.324, -4.265, -13.563], [-5.933, -7.626, -13.582], [-6.516, -1.207, -13.416], [-8.934, -6.94, -13.247], [-3.272, -8.869, -13.226], [-1.356, -3.258, -13.249], [-1.885, 0.946, -13.066], [-7.732, 4.852, -12.967], [-4.145, -0.057, -13.074], [-4.204, -2.655, -13.347], [-6.297, 1.551, -12.852], [-3.457, -6.061, -12.401], [-8.901, -0.209, -13.138], [-8.137, -2.408, -11.728], [-6.959, -5.743, -11.632], [-9.782, -4.899, -11.596], [-3.685, 2.098, -11.566], [-2.382, -1.111, -11.524], [-5.172, -7.822, -11.268], [-3.495, -3.662, -11.172], [-7.849, 2.97, -11.15], [-5.408, -1.261, -10.998], [-2.633, -8.083, -10.596], [-6.364, -3.686, -10.019], [-0.083, -0.281, -10.162], [-5.604, 4.046, -10.258], [-4.671, -5.595, -10.0], [-5.786, 1.28, -9.967], [-8.544, -4.601, -9.479], [-1.719, 1.454, -9.66], [-3.702, 0.046, -9.612], [-7.803, -0.373, -9.962], [-1.528, -3.973, -9.852], [-9.747, -2.853, -8.075], [-5.923, -2.765, -7.886], [-7.839, -6.916, -7.994], [-7.761, 4.18, -7.884], [-3.907, -6.854, -7.871], [-5.86, 2.674, -7.897], [-5.837, -8.262, -7.726], [-3.866, -1.452, -7.758], [-7.864, -1.368, -7.796], [-1.857, -2.784, -7.799], [-3.906, -0.009, -5.854], [-7.886, -5.567, -5.953], [0.051, 0.01, -5.904], [-3.925, -5.52, -5.881], [-7.861, -0.005, -5.863], [-5.907, -4.171, -5.91], [-5.876, 1.353, -5.878], [-1.951, -4.16, -5.852], [-1.939, 1.365, -5.844], [-9.807, -4.104, -5.942], [-5.881, -8.317, -3.921], [-5.881, -2.772, -3.921], [-9.802, -2.772, -3.921], [-1.96, -2.772, -3.921], [-5.881, 2.772, -3.921], [-3.921, -1.386, -3.921], [-7.841, -6.931, -3.921], [-7.841, 4.158, -3.921], [-3.921, -6.931, -3.921], [-7.841, -1.386, -3.921], [-3.921, -5.545, -1.96], [-3.921, 0.0, -1.96], [-7.841, 0.0, -1.96], [-11.762, -5.545, -1.96], [-7.841, -5.545, -1.96], [-1.96, 1.386, -1.96], [-5.881, -4.158, -1.96], [-9.802, -4.158, -1.96], [-1.96, -4.158, -1.96], [-5.881, 1.386, -1.96], [-1.96, -2.772, 0.0], [-5.881, -8.317, 0.0], [-5.881, 2.772, 0.0], [-9.802, -2.772, 0.0], [-5.881, -2.772, 0.0], [-3.921, -6.931, 0.0], [-3.921, -1.386, 0.0], [-7.841, -1.386, 0.0], [-7.841, 4.158, 0.0], [-7.841, -6.931, 0.0], [-11.762, -5.545, 1.96], [-3.921, -5.545, 1.96], [-7.841, -5.545, 1.96], [-7.841, 0.0, 1.96], [-3.921, 0.0, 1.96], [-1.96, -4.158, 1.96], [-1.96, 1.386, 1.96], [-5.881, 1.386, 1.96], [-9.802, -4.158, 1.96], [-5.881, -4.158, 1.96], [-9.802, -2.772, 3.921], [-1.96, -2.772, 3.921], [-5.881, -2.772, 3.921], [-5.881, 2.772, 3.921], [-5.881, -8.317, 3.921], [-7.841, 4.158, 3.921], [-3.921, -6.931, 3.921], [-7.841, -6.931, 3.921], [-7.841, -1.386, 3.921], [-3.921, -1.386, 3.921], [-7.808, -0.095, 6.03], [-0.009, 0.03, 5.857], [-3.986, 0.048, 5.869], [-7.874, -5.481, 5.759], [-3.863, -5.576, 5.941], [-9.83, -4.122, 5.882], [-1.905, -4.192, 5.874], [-5.85, -4.205, 5.908], [-5.938, 1.438, 5.964], [-1.972, 1.374, 5.838], [-7.897, -7.004, 7.53], [-1.995, -2.631, 7.704], [-7.88, 4.303, 7.879], [-5.788, -8.186, 7.7], [-4.085, -1.314, 7.812], [-3.696, -6.906, 7.945], [-5.864, -2.956, 7.97], [-9.708, -3.106, 8.062], [-7.829, -1.536, 8.103], [-6.031, 2.665, 8.102], [-9.883, -5.554, 9.346], [-2.23, 1.29, 9.332], [-7.463, -5.408, 9.301], [-7.968, -7.937, 9.907], [-3.72, -8.617, 9.996], [-1.478, -3.791, 9.65], [-2.626, -1.142, 9.885], [-0.441, -0.034, 10.317], [-5.574, -4.257, 10.165], [-3.3, -5.701, 10.193], [-5.45, -1.578, 10.2], [-9.034, -3.648, 10.966], [-6.734, 1.523, 10.486], [-8.013, -1.107, 10.638], [-4.337, 0.681, 10.919], [-6.173, 3.933, 11.433], [-3.328, -2.862, 11.488], [-7.648, -5.83, 11.843], [-5.233, -7.124, 11.696], [-1.999, 1.501, 12.015], [-0.772, -2.05, 11.734], [-9.237, 0.734, 11.932], [-10.847, -4.771, 12.335], [-10.362, -1.748, 12.157], [-6.921, -2.942, 12.242], [-4.458, 2.671, 12.479], [-4.44, -4.82, 12.507], [-6.422, -0.32, 12.415], [-2.791, -0.836, 12.637], [-4.797, -1.993, 13.463], [-7.022, 1.987, 13.375], [-4.337, 0.595, 13.676], [-4.331, -8.472, 13.78], [-6.175, 4.41, 13.84], [-2.194, -2.992, 13.733], [-8.841, -3.849, 13.698], [-0.904, -0.226, 13.839], [-8.277, -1.1, 13.722], [-6.745, -7.437, 13.881], [-6.406, -4.851, 13.962], [-2.706, -5.546, 14.083], [-2.315, 1.576, 14.969], [-4.908, 2.623, 14.992], [-6.239, -0.194, 14.89], [-10.115, -2.153, 15.045], [-6.894, -2.761, 15.004], [-4.85, -6.441, 15.057], [-4.251, -3.863, 15.056], [-10.853, -4.684, 15.084], [-3.043, -1.041, 15.075], [-8.188, -5.863, 15.08], [-8.066, 3.455, 15.223], [-8.649, 0.962, 15.101], [-4.124, 0.763, 16.651], [-1.175, -0.132, 16.644], [-6.086, 4.427, 16.627], [-5.079, -1.935, 16.593], [-2.158, -2.945, 16.6], [-6.881, 1.684, 16.69], [-6.063, -4.752, 16.634], [-3.056, -5.65, 16.656], [-8.006, -1.057, 16.593], [-6.962, -7.541, 16.635], [-4.121, -8.469, 16.617], [-8.911, -3.858, 16.553], [-2.111, 1.677, 18.424], [-10.942, -4.776, 18.36], [-8.016, -5.693, 18.422], [-3.152, -1.088, 18.427], [-8.025, 3.536, 18.407], [-4.998, 2.663, 18.469], [-4.13, -3.793, 18.417], [-8.916, 0.782, 18.403], [-6.016, -0.166, 18.477], [-5.027, -6.573, 18.382], [-9.943, -1.984, 18.351], [-7.034, -2.94, 18.402], [-3.99, 0.844, 19.967], [-1.212, -0.285, 19.963], [-6.126, 4.517, 19.957], [-5.22, -2.045, 20.001], [-2.153, -2.952, 19.935], [-6.906, 1.758, 19.871], [-6.015, -4.815, 19.954], [-3.021, -5.513, 19.9], [-7.983, -1.162, 19.927], [-6.954, -7.508, 19.952], [-4.062, -8.436, 19.737], [-9.016, -3.825, 19.929]]}, "structure_relaxed_in_r2scan": {"lattice_angstrom": [[-7.841, 5.545, 0.0], [-3.921, -11.089, 0.0], [-2.987, -0.633, 37.922]], "species": ["Cu", "Cu", "Cu", "Cu", "Cu", "Cu", "Cu", "Cu", "Cu", "Cu", "Cu", "Cu", "Ti", "Ti", "Ti", "Ti", "Ti", "Ti", "Ti", "Ti", "Ti", "Ti", "Ti", "Ti", "Ge", "Ge", "Ti", "Ge", "Ti", "Ti", "Ti", "Si", "Ti", "Si", "Ti", "Ti", "Ti", "Ge", "Ti", "Ti", "Si", "Ti", "Ti", "Si", "Si", "Ge", "Ti", "Ge", "Si", "Si", "Ti", "Ge", "Ge", "Si", "Ge", "Si", "Si", "Ge", "Si", "Si", "Ge", "Ge", "Ge", "Si", "Si", "Ge", "Ge", "Si", "Si", "Si", "Si", "Si", "Si", "Ge", "Ge", "Ge", "Ge", "Ge", "Si", "Si", "Si", "Si", "Si", "Ge", "Ge", "Ge", "Ge", "Ge", "Si", "Si", "Si", "Si", "Si", "Ge", "Ge", "Ge", "Ge", "Ge", "Si", "Si", "Si", "Si", "Si", "Ge", "Ge", "Ge", "Ge", "Ge", "Si", "Si", "Si", "Si", "Si", "Ge", "Ge", "Ge", "Ge", "Ge", "Si", "Si", "Si", "Si", "Si", "Ge", "Ge", "Ge", "Ge", "Ge", "Si", "Si", "Si", "Si", "Si", "Ge", "Ge", "Ge", "Ge", "Ge", "Ge", "Si", "Ge", "Si", "Ge", "Ge", "Si", "Si", "Ge", "Si", "Ti", "Ge", "Si", "Ti", "Ti", "Ge", "Ti", "Si", "Ge", "Si", "Ti", "Ge", "Ti", "Si", "Ge", "Ge", "Si", "Ti", "Ge", "Ti", "Cu", "Ti", "Ti", "Ti", "Ti", "Cu", "Ti", "Si", "Si", "Cu", "Ti", "Cu", "Cu", "Cu", "Cu", "Cu", "Cu", "Cu", "Si", "Cu", "Cu", "Cu", "Cu", "Cu", "Cu", "Cu", "Cu", "Cu", "Cu", "Cu", "Cu", "Cu", "Cu", "Ti", "Ti", "Ti", "Ti", "Ti", "Ti", "Ti", "Ti", "Ti", "Ti", "Ti", "Ti", "Ti", "Ti", "Ti", "Ti", "Ti", "Ti", "Ti", "Ti", "Ti", "Ti", "Ti", "Ti", "Cu", "Cu", "Cu", "Cu", "Cu", "Cu", "Cu", "Cu", "Cu", "Cu", "Cu", "Cu"], "cartesian_positions_angstrom": [[-7.015, -1.33, -16.86], [-2.913, -8.763, -16.721], [-1.909, -5.998, -16.757], [-8.033, -4.21, -16.845], [-5.852, 1.464, -16.705], [-5.088, -5.077, -16.717], [-2.989, 0.464, -16.665], [-4.022, -2.366, -16.598], [-0.239, -0.608, -16.599], [-5.998, -7.838, -16.577], [-5.01, 3.975, -16.591], [-1.154, -3.166, -16.523], [-5.062, -0.477, -15.37], [-4.846, -9.642, -15.266], [-9.992, -5.176, -15.202], [-7.127, -5.994, -15.251], [-3.876, -6.861, -15.236], [-6.176, -3.163, -15.262], [-3.038, -4.246, -15.189], [-6.946, 3.149, -15.017], [-7.797, 0.486, -15.202], [-8.81, -2.379, -15.231], [-3.947, 2.074, -14.778], [-2.172, -1.218, -14.765], [-5.249, -5.027, -13.782], [-8.137, -4.269, -13.528], [-5.842, -7.617, -13.526], [-6.561, -1.156, -13.405], [-8.845, -6.951, -13.178], [-3.117, -8.669, -13.261], [-1.391, -3.389, -13.182], [-1.806, 0.979, -13.02], [-7.673, 4.832, -12.997], [-4.104, -0.028, -13.053], [-4.183, -2.595, -13.365], [-6.185, 1.651, -12.814], [-3.561, -5.752, -12.089], [-9.535, -0.553, -13.632], [-8.224, -2.373, -11.736], [-6.962, -5.836, -11.322], [-9.797, -4.823, -11.661], [-3.625, 2.079, -11.506], [-2.312, -1.061, -11.55], [-5.165, -7.793, -11.171], [-3.638, -3.376, -11.076], [-7.826, 2.949, -11.186], [-5.414, -1.236, -11.018], [-2.732, -7.917, -10.604], [-6.405, -3.555, -10.048], [-0.078, -0.314, -10.178], [-5.579, 4.092, -10.323], [-4.766, -5.692, -9.789], [-5.811, 1.318, -9.979], [-8.656, -4.282, -9.601], [-1.67, 1.409, -9.646], [-3.712, 0.048, -9.623], [-7.901, -0.373, -9.998], [-1.599, -3.954, -9.906], [-9.771, -2.834, -7.972], [-5.958, -2.737, -7.869], [-7.791, -6.956, -8.119], [-7.758, 4.166, -7.908], [-3.966, -6.933, -7.753], [-5.844, 2.67, -7.884], [-5.876, -8.359, -7.684], [-3.892, -1.434, -7.764], [-7.897, -1.321, -7.794], [-1.882, -2.774, -7.821], [-3.923, -0.022, -5.844], [-7.868, -5.612, -6.008], [0.052, -0.014, -5.903], [-3.93, -5.506, -5.85], [-7.873, 0.02, -5.85], [-5.925, -4.171, -5.915], [-5.88, 1.356, -5.872], [-1.962, -4.14, -5.862], [-1.949, 1.314, -5.804], [-9.793, -4.137, -5.914], [-5.881, -8.317, -3.921], [-5.881, -2.772, -3.921], [-9.802, -2.772, -3.921], [-1.96, -2.772, -3.921], [-5.881, 2.772, -3.921], [-3.921, -1.386, -3.921], [-7.841, -6.931, -3.921], [-7.841, 4.158, -3.921], [-3.921, -6.931, -3.921], [-7.841, -1.386, -3.921], [-3.921, -5.545, -1.96], [-3.921, 0.0, -1.96], [-7.841, 0.0, -1.96], [-11.762, -5.545, -1.96], [-7.841, -5.545, -1.96], [-1.96, 1.386, -1.96], [-5.881, -4.158, -1.96], [-9.802, -4.158, -1.96], [-1.96, -4.158, -1.96], [-5.881, 1.386, -1.96], [-1.96, -2.772, 0.0], [-5.881, -8.317, 0.0], [-5.881, 2.772, 0.0], [-9.802, -2.772, 0.0], [-5.881, -2.772, 0.0], [-3.921, -6.931, 0.0], [-3.921, -1.386, 0.0], [-7.841, -1.386, 0.0], [-7.841, 4.158, 0.0], [-7.841, -6.931, 0.0], [-11.762, -5.545, 1.96], [-3.921, -5.545, 1.96], [-7.841, -5.545, 1.96], [-7.841, 0.0, 1.96], [-3.921, 0.0, 1.96], [-1.96, -4.158, 1.96], [-1.96, 1.386, 1.96], [-5.881, 1.386, 1.96], [-9.802, -4.158, 1.96], [-5.881, -4.158, 1.96], [-9.802, -2.772, 3.921], [-1.96, -2.772, 3.921], [-5.881, -2.772, 3.921], [-5.881, 2.772, 3.921], [-5.881, -8.317, 3.921], [-7.841, 4.158, 3.921], [-3.921, -6.931, 3.921], [-7.841, -6.931, 3.921], [-7.841, -1.386, 3.921], [-3.921, -1.386, 3.921], [-7.797, -0.089, 6.028], [-0.004, 0.062, 5.852], [-3.976, 0.09, 5.839], [-7.879, -5.49, 5.785], [-3.87, -5.585, 5.927], [-9.816, -4.106, 5.892], [-1.905, -4.217, 5.838], [-5.852, -4.222, 5.878], [-5.934, 1.474, 5.972], [-1.97, 1.428, 5.864], [-7.932, -6.885, 7.669], [-1.991, -2.642, 7.623], [-7.885, 4.294, 7.847], [-5.81, -8.114, 7.729], [-4.052, -1.298, 7.73], [-3.678, -6.898, 7.962], [-5.82, -2.869, 7.835], [-9.721, -3.12, 8.092], [-7.817, -1.516, 8.111], [-6.024, 2.631, 8.173], [-9.85, -5.609, 9.325], [-2.227, 1.243, 9.239], [-7.43, -5.351, 9.648], [-7.85, -7.92, 9.991], [-3.808, -8.634, 10.069], [-1.456, -3.81, 9.57], [-2.631, -1.16, 9.805], [-0.423, -0.098, 10.212], [-5.426, -4.213, 9.91], [-3.316, -5.756, 10.172], [-5.428, -1.591, 10.188], [-9.063, -3.735, 10.974], [-6.75, 1.41, 10.432], [-7.998, -1.118, 10.674], [-4.29, 0.655, 10.828], [-6.196, 3.831, 11.386], [-3.302, -2.878, 11.418], [-7.858, -5.938, 12.15], [-5.415, -7.103, 11.695], [-1.984, 1.418, 11.966], [-0.796, -2.119, 11.65], [-9.313, 0.723, 11.839], [-10.91, -4.876, 12.3], [-10.344, -1.779, 12.129], [-6.948, -2.974, 12.175], [-4.501, 2.54, 12.461], [-4.474, -4.793, 12.429], [-6.384, -0.33, 12.425], [-2.771, -0.883, 12.574], [-4.815, -2.036, 13.382], [-7.104, 1.991, 13.319], [-4.292, 0.515, 13.689], [-4.279, -8.523, 13.711], [-6.126, 4.366, 13.826], [-2.144, -3.002, 13.689], [-8.883, -3.893, 13.698], [-0.889, -0.431, 13.807], [-8.27, -1.083, 13.656], [-6.775, -7.684, 13.919], [-6.372, -4.742, 13.934], [-2.732, -5.56, 14.001], [-2.196, 1.422, 14.927], [-4.949, 2.53, 14.986], [-6.219, -0.18, 14.906], [-10.086, -2.149, 14.996], [-6.952, -2.737, 14.987], [-4.888, -6.453, 14.897], [-4.208, -3.864, 15.008], [-10.896, -4.763, 15.058], [-3.055, -1.129, 15.038], [-8.084, -5.914, 15.038], [-7.998, 3.39, 15.27], [-8.692, 0.915, 15.077], [-4.058, 0.719, 16.666], [-1.151, -0.21, 16.668], [-6.02, 4.377, 16.638], [-5.07, -1.988, 16.581], [-2.144, -2.981, 16.631], [-6.905, 1.635, 16.7], [-6.045, -4.794, 16.617], [-3.099, -5.681, 16.622], [-8.039, -1.073, 16.601], [-6.94, -7.612, 16.664], [-4.128, -8.498, 16.576], [-8.92, -3.892, 16.534], [-2.073, 1.632, 18.45], [-10.915, -4.805, 18.333], [-7.996, -5.727, 18.398], [-3.138, -1.14, 18.443], [-7.992, 3.485, 18.423], [-4.974, 2.574, 18.461], [-4.128, -3.845, 18.404], [-8.952, 0.749, 18.416], [-6.008, -0.214, 18.438], [-5.025, -6.627, 18.414], [-9.97, -2.028, 18.321], [-7.029, -2.95, 18.372], [-4.016, 0.747, 19.976], [-1.203, -0.318, 19.974], [-6.058, 4.386, 19.908], [-5.143, -2.077, 19.993], [-2.158, -2.975, 19.966], [-6.906, 1.672, 19.941], [-6.054, -4.806, 19.967], [-3.042, -5.567, 19.93], [-7.967, -1.125, 19.899], [-6.973, -7.551, 19.966], [-4.038, -8.494, 19.854], [-8.981, -3.851, 19.905]]}}], "notes_on_the_results": {"notes": ["in all of its cells the two crystals have mixed, so the interface isn't abrupt: the barrier there is that of the mixed layer found, and not of the contact's own crystal and face, and the interface energy includes the heat of that reaction, as far as this thin cell and short search let it go", "the search could add or remove atoms at the chemical potentials given, as if from a reservoir, and the interface energy includes what that gained; had the two crystals been their only source, with pure elements left over, the same cells would give 0.01 J/m², or less if those elements reacted in turn"]}, "run_times": ["structure search with the learned potential PET-MAD, 7 runs (129 to 237 atoms): 667 to 1,177 s each on 16 vCPUs (AMD EPYC, Intel Xeon).", "r²SCAN relaxation in our DFT code, 3 runs (129 to 204 atoms): 456 to 1,158 s each on 16 vCPUs (Intel Xeon).", "r²SCAN single point in our DFT code (190 atoms): 253 s on 60 vCPUs (AMD EPYC).", "r²SCAN single point in our DFT code, 2 runs (204 to 237 atoms): 159 to 238 s each on 60 vCPUs (AMD EPYC, Intel Xeon).", "r²SCAN single point in our DFT code (129 atoms): 218 s on 16 vCPUs (Intel Xeon).", "r²SCAN relaxation in our DFT code (237 atoms): 347 s on 60 vCPUs (AMD EPYC)."]}